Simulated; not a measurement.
{"formula": "Au6Ga2Sb", "space_group": "C2/m", "property": "optical response and colour of a metal", "method": {"name": "r²SCAN", "program": "dft", "known_error": "In our tests on 21 metals, its reflectance near 633 nm missed the measured one by 4 percentage points in the median, but by 19 to 28 in copper, TiN and AuAl₂, and in an earlier test by 38 in VN."}, "notes": ["The spectrum is that of independent particles, without local fields or spin–orbit coupling. The free electrons' damping isn't calculated, but taken as 0.1 eV. The transitions between bands are smeared by 0.1 eV, and their lifetimes, which would smooth peaks and dips, are left out.", "A reflectance is a flat surface's at normal incidence, and the colour is that of its mirror reflection in daylight. They and ε are means over polarisations. The film is free-standing and has that mean ε, and the sunlight is AM1.5G. The sphere is far smaller than the wavelength, and a value for a range is a mean over photon energy.", "r²SCAN puts the filled d bands of Au too high, so any transitions from them begin too low, in a true metal by some tenths of an eV.", "The lowest plasmon is taken as the first energy at which ε₁ rises through zero with an ε₂ under 2, or under 5 if that zero is sharp. The strongest peak of energy loss can lie far higher. Over 8 eV ε₁ often grazes zero, so the plasmon can be many eV wide, and another zero could have counted. Its energy hasn't been tested against measurement."], "structure": {"cell": {"a": 11.262, "b": 3.499, "c": 9.581, "beta": 112.48}, "sites": [["Au", "4i", 0.0701, 0, 0.6575], ["Au", "4i", 0.2057, 0, 0.2892], ["Au", "4i", 0.3453, 0, 0.0944], ["Ga", "4i", 0.381, 0, 0.5642], ["Sb", "2a", 0, 0, 0]], "relaxed_in": "r²SCAN", "starting_structure": "a calculated one from the Alexandria database"}, "values": {"unscreened_plasma_energy_of_free_electrons_eV": 5.6, "least_unscreened_plasma_energy_over_polarisations_eV": 4.67, "polarisation_of_plasmon_and_onset": "in the direction in which the crystal conducts best", "lowest_plasmon_eV": 10.77, "interband_onset_eV": null, "reflectance_percent": {"450 nm": 71, "550 nm": 76, "633 nm": 78, "650 nm": 78}, "permittivity_at_633_nm": {"ε1": -23, "ε2": 22}, "interband_ε2": {"0.5 eV": 103, "0.75 eV": 85, "1 eV": 67, "1.25 eV": 54, "1.5 eV": 44, "2 eV": 21, "3 eV": 8.6, "5 eV": 5.3}, "plasmonic_quality_−ε1/ε2_at_633_nm": 1.0, "colour_CIELAB": {"L*": 90, "a*": 0, "b*": 4, "C*": 4}, "sunlight_absorbed_by_an_opaque_piece_percent": 24, "daylight_through_a_10_nm_film_percent": 19, "width_of_hyperbolic_range_eV": 0.0, "absorption_of_a_small_sphere_in_water_um2_per_um3": {"400 to 700 nm": 13, "700 to 1350 nm": 2.3}, "mean_interband_ε2_from_800_to_2500_nm": 69}, "ground_state": {"method": "r²SCAN", "program": "dft", "energy_above_hull_meV_per_atom": 78, "magnetic_order": "none"}, "notes_on_the_results": {"notes": ["The free electrons' plasma energy is 5.60 eV (6.6 at 32° from a, 5.4 along b and 4.7 at 55° from c). The plasmon is given for light polarised in the direction in which the crystal conducts best. With the transitions between bands, the lowest plasmon lies at 10.77 eV, where that polarisation's ε₁ rises through zero and ε₂, with the free electrons' part, is 1.7.", "For light polarised in the direction in which the crystal conducts best, the ε₂ of the transitions between bands is already over 1 at 0.3 eV, the lowest energy that is looked at, so no onset is given. A clear window, in which it stays under 1 just above the plasmon, is looked for only where the plasmon lies under 5 eV.", "At 633 nm, depending on the polarisation, the reflectance runs from 74 to 82%, a contrast of 8 points.", "The absorption of a small sphere of it in water has no strong, clear peak between 0.5 and 5 eV, but rises to 95 μm² per μm³ by 5 eV. The sphere's plasmon needs ε₁ near −3.5 and a small ε₂."]}, "run_times": {"this_property": ["r²SCAN single point with independent-particle optics (9 atoms, 400 k-points, 100-point k-mesh for the optics, 130 bands, k·p interpolation between the k-points): 37 s on 16 vCPUs (AMD EPYC)."]}}